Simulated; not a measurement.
{"film": "amorphous Sn–Zn oxide (Sn:Zn = 1:1)", "defect": "an oxygen vacancy", "series": "Oxygen vacancies in amorphous Sn–Zn oxide (Sn:Zn = 1:1), from site to site", "method": "Plane-wave PAW DFT in our DFT code, at the one k-point (¼, ¼, ¼) and at the film's own fixed lattice. r²SCAN found the structures, with the middle of a smooth cutoff at 330 eV in the searches and then at 540 eV. HSE06, DD-PBE0 and HISS are single points at those structures, at 510 eV. DD-PBE0 has 1/ε∞ = 0.263 of exact exchange, by the film's calculated ε∞, and HISS is a double range-separated hybrid. An even number of electrons was relaxed without spin, and then tested for a lower magnetic state in r²SCAN, but in the hybrids only at saddles with a narrow gap. \"HSE06, relaxed\" is no single point, but has each structure converged again in HSE06. At each charge DFT relaxed starting structures about the site, and for a full shell that stayed there a learned potential proposed more. The lowest form at the site was taken, which needn't be the lowest in the cell. Where hops were searched, it then settled, step by step, into any lower minimum that it reaches with its electrons kept, either over less than 0.2 eV or, if that minimum is no hop away, by a way no higher than its lowest hop. Values are for the settled form unless they say otherwise. A vacancy lies at that O site of the perfect film which is left over when all O are matched to those by the least movement, so it can move while trapped electrons stay on some of the same metals. An ionised one often settles at another site, and its main level then includes that move. Annealing, which wasn't done, would let an ionised one find lower sites and the glass close up further about it, and so raise its levels. Where no other start held two electrons, some moved metals or an O by 1 to 3 Å to make room for them, and how fast such a form arises is unknown. A formation energy has the Fermi level at the conduction edge, counts O from ½O₂ and H from ½H₂ at rest, and has Kumagai and Oba's correction for a charge's images. A level (q/q′) is the Fermi level at which those charges tie. Levels are counted from the same method's conduction edge in the perfect cell, with its atoms at rest, so a negative one is in the gap and a positive one in the band. That edge is at Γ, from a 2×2×2 mesh. Electrons that spread over more than a quarter of the atoms are the band's, and give no value. Atoms' shares and charges, lengths and harmonic wavenumbers are r²SCAN's. A free energy adds the ideal gas and three modes for each atom that comes or goes, and no other change in the film's vibrations or edges. To see whether the glass itself had relaxed, each full shell's form was undone, with any missing O put back in the best of up to 25 holes. A form one hop away wasn't, and may include such a gain. It's the end of one of the lowest few hops, and others may end lower. A metal counts as bonded to O and to H within 2.6 and 2.35 Å for Sn and 2.5 and 2.25 Å for Zn. A bond to O is broken or made if it passes that by 0.15 Å on both sides. Coordinates are in Å from the O, the vacant site, the H or the middle of two H.", "film's_making": "The film is modelled by 6 cubic and periodic cells of 155 atoms, with no surface and no hydrogen of their own. They're fully oxidised (Sn at +4, Zn at +2), so no cation dopes them, and they have no carriers. A learned potential cooled each from a melt, at 30 K/ps from 1,900 to 700 K, at no pressure. Its cations began mixed at random, and cells so small can't show whether they would separate. r²SCAN relaxed the cells to zero pressure, though a cube keeps a shear stress, mostly of 1 to 2 GPa, and aged them: it put a vacancy (neutral, and +2) or a proton at each O, or a hydride beside each metal atom, relaxed, undid that and relaxed again, and kept forms that were over 0.04 eV lower with no O–O or metal–metal bond. A wider search can still find lower ones. A sputtered or ALD film isn't made so, and its structure may differ.", "known_errors": "A random sample of defects was repeated, across some tens of amorphous oxides of In or Sn with various other cations. At the same structures, 34 r²SCAN levels differed in VASP by 0.03 eV, and 70 formation energies by 0.05 (root mean squares; 2 and 4% of the gap). From each method's conduction edge, 136 levels lay on average 0.53 eV higher in r²SCAN than in the RPA with G₀W₀'s edge, and 0.38 higher in HSE06 (20 and 14% of G₀W₀'s gap). DD-PBE0's and HISS's differed from the RPA's by 2 and 4% of it (root mean squares), though their gaps are 19 and 23% wider. None of those was a one-electron level, or that of a hydroxyl's own search. The following tests are of the same methods in amorphous In–Ga–Zn oxides, and not in this film. At 34 sites r²SCAN's search was repeated with twice the effort and another seed. Of their 60 forms, 49 kept their energy within 0.05 eV. Seven came out lower, by up to 0.4 eV (about 30% of r²SCAN's gap), and four higher, by up to 0.75. Forms in five compositions were relaxed again in cells eight times as large, in r²SCAN at the lower cutoff and with no new search. Some bare vacancies then gave their electrons to the band, and fell by 0.4 to 1.5 eV (30% of r²SCAN's gap or more), so the small cell can hold forms that a film wouldn't. They were all three neutral ones whose filled level lay within 0.3 eV of the conduction edge, three of 13 from there to 0.7, and seven of nine at +1 within 0.6, but none of 13 deeper forms. With electrons kept at the defect, 39 levels moved by 0.05 eV (root mean square; 4% of that gap), and 81 formation energies by 0.06, but 20 others, in which more than five atoms move over 0.5 Å, by 0.18 (15%). Where the ionised vacancy barely stays at its site, how far it settles depends on the search. ", "lab_check": "Nothing that this method gives for defects in this film has been checked against measurements. Against six measured amorphous oxides with Sn or Mg, HSE06's gaps were on average 31% too narrow, and HISS's and DD-PBE0's 12 and 15% off (root mean squares). What follows is of the same method in oxides of In, Ga and Zn alone. We found no measured thermodynamic level or formation energy of this defect in an amorphous film, so those and their trends with composition are unchecked. In crystalline ZnO, each method makes the vacancy deep, with no stable +1 charge, as is observed. Its filled level's depth there was 32% (1.0 eV) less than its absorption peak's energy in HSE06, which misses our bar of 0.8 eV, and 9 to 11% less in DD-PBE0 and HISS. With no bar set, 53 neutral vacancies' filled levels in amorphous InGaZnO₄ were compared with the mean optical depths of states in two sorts of transistor, which were put down to vacancies only by comparison with DFT. On average HSE06's were 17 and 31% too shallow, DD-PBE0's 36 and 13% too deep, and HISS's within 15%. HSE06's gap of amorphous InGaZnO₄ is 21% under measured ones, and DD-PBE0's and HISS's are 8 to 9% over.", "cell": {"atoms": "Sn31 Zn31 O93", "side_Å": 12.5, "film's_density_g/cm³": 6.2}, "site": "cell 1, site 83 (Sn2Zn), an O that was chosen at random, apart from its cell's others", "that_O_in_the_perfect_film": {"its_metals_(and_how_many_O_each_has)": "Sn at 1.96 Å (5 O), Zn at 2.05 Å (5 O), Sn at 2.05 Å (6 O)", "Bader_charge_e": -1.31, "electron's_potential_energy_over_the_mean_at_O_eV": -0.28, "atoms_within_3.5_Å_xyz": "O 0.00 0.00 0.00; Sn 0.95 0.90 1.47; Zn -0.21 -0.13 -2.03; Sn -0.70 -1.92 0.17; O -1.96 -0.95 -1.39; O 0.44 -2.10 -1.86; O 1.17 -2.61 0.74; O 1.23 -0.67 2.67; O 1.74 0.19 -2.48; O -0.70 1.18 2.72; O 2.95 0.61 0.86; O -1.37 -2.00 2.06; O 1.09 2.82 1.23; Sn 3.17 0.30 -1.10; Zn -3.00 0.71 -1.37; Zn -2.39 1.57 1.96"}, "cell's_gap_eV": {"r²SCAN": 1.24, "HSE06": 2.35, "DD-PBE0": 3.18, "HISS": 3.27, "HSE06, relaxed": 2.45}, "calculated_static_permittivity_in_the_correction": 13.5, "charges": [{"charge": "+2", "starting_structures": "28, of which 7 went to another place or bonding", "has_settled_at_another_O_site": {"its_metals_(and_how_many_O_each_has)": "Sn at 1.94 Å (5 O), Zn at 1.96 Å (5 O), Zn at 1.97 Å (4 O)", "Bader_charge_e": -1.26, "electron's_potential_energy_over_the_mean_at_O_eV": 0.33}, "from_the_chosen_site_Å": 3.26, "film's_change": {"furthest_move": "O by 3.13 Å", "move_over_0.5_Å": "3 O and 1 Zn", "bonds_broken": "1 Sn–O and 3 Zn–O", "bonds_made": "2 Sn–O and 3 Zn–O"}, "atoms_within_3.5_Å_xyz": "Sn -0.04 -1.93 0.48; Zn 0.13 1.07 -2.12; O 0.60 -0.95 2.16; Zn 0.92 1.02 2.19; O 1.83 -1.96 -0.34; O 0.17 2.59 1.02; O -1.86 -1.63 1.38; O -1.76 1.00 -2.12; O 1.48 2.11 -1.41; O 2.75 0.43 1.23; O -0.80 -2.76 -1.19; O 1.63 -0.44 -2.74; Zn 3.02 1.34 -0.46", "formation_energy_eV": {"r²SCAN": 3.26, "HSE06": 3.46, "DD-PBE0": 4.2, "HISS": 4.5, "HSE06, relaxed": 3.55}, "of_which_the_images'_correction_in_r²SCAN_eV": 0.47, "a_lower_form_one_hop_away": {"hop": "the vacancy moves", "barrier_in_r²SCAN_eV": 0.57, "formation_energy_eV": {"r²SCAN": 3.17, "HSE06": 3.27, "DD-PBE0": 4.0, "HISS": 4.19, "HSE06, relaxed": 3.39}}, "formation_energy_at_the_chosen_site,_before_it_settles_eV": {"r²SCAN": 3.42, "HSE06": 3.57, "DD-PBE0": 4.31, "HISS": 4.58, "HSE06, relaxed": 3.71}}, {"charge": "+1", "starting_structures": "2, of which 1 gave electrons to the conduction band", "trapped_electrons": {"of_the_highest_filled_level": "Sn with 4 O has 30% (and gains 0.63 e)"}, "film's_change": {"furthest_move": "O by 1.08 Å", "move_over_0.5_Å": "1 O", "bonds_broken": "2 Zn–O", "bonds_made": "1 Zn–O"}, "trapped_electrons'_Kohn–Sham_level_eV": {"r²SCAN": -0.93, "HSE06": -1.63, "DD-PBE0": -2.42, "HISS": -2.35, "HSE06, relaxed": -1.6}, "formation_energy_eV": {"r²SCAN": 4.03, "HSE06": 4.06, "DD-PBE0": 4.45, "HISS": 4.78, "HSE06, relaxed": 4.12}, "of_which_the_images'_correction_in_r²SCAN_eV": 0.12}, {"charge": "0", "starting_structures": "29, of which 6 gave electrons to the conduction band", "trapped_electrons": {"of_the_highest_filled_level": "Sn with 4 O has 14% (and gains 0.81 e), Sn with 5 O has 8% (and gains 0.40 e)", "closest_of_those_metals": "Sn–Sn at 3.00 Å, against 3.51 in the perfect film"}, "film's_change": {"furthest_move": "Zn by 0.50 Å", "bonds_made": "1 Zn–O"}, "atoms_within_3.5_Å_xyz": "Sn 0.72 0.68 1.22; Sn -0.63 -1.81 0.22; O -1.87 -0.81 -1.32; Zn -0.35 -0.31 -2.48; O 0.47 -2.09 -1.84; O 1.61 0.24 -2.37; O 1.22 -2.59 0.75; O 1.23 -0.67 2.68; O -0.74 1.14 2.72; O 2.91 0.53 0.83; O 1.03 2.64 1.19; O -1.36 -2.01 2.11; Sn 3.17 0.29 -1.11; Zn -2.97 0.83 -1.36", "trapped_electrons'_Kohn–Sham_level_eV": {"r²SCAN": -1.15, "HSE06": -1.9, "DD-PBE0": -2.68, "HISS": -2.56, "HSE06, relaxed": -1.96}, "formation_energy_eV": {"r²SCAN": 3.2, "HSE06": 2.99, "DD-PBE0": 3.03, "HISS": 3.41, "HSE06, relaxed": 2.99}}], "level_(+2/0)_from_the_conduction_edge_eV": {"r²SCAN": -0.03, "HSE06": -0.23, "DD-PBE0": -0.59, "HISS": -0.55, "HSE06, relaxed": -0.28}, "that_level_with_the_lower_forms_one_hop_away_eV": {"r²SCAN": 0.02, "HSE06": -0.14, "DD-PBE0": -0.49, "HISS": -0.39, "HSE06, relaxed": -0.2}, "stable_charge_at_the_conduction_edge,_before_any_hop": {"r²SCAN": "0", "HSE06": "0", "DD-PBE0": "0", "HISS": "0", "HSE06, relaxed": "0"}, "those_methods_agree_on_it": true, "levels_with_every_charge_at_the_chosen_site_eV": {"(+2/0)": {"r²SCAN": -0.11, "HSE06": -0.29, "DD-PBE0": -0.64, "HISS": -0.59, "HSE06, relaxed": -0.36}, "(+2/+1)": {"r²SCAN": 0.61, "HSE06": 0.49, "DD-PBE0": 0.14, "HISS": 0.2, "HSE06, relaxed": 0.41}, "(+1/0)": {"r²SCAN": -0.83, "HSE06": -1.07, "DD-PBE0": -1.42, "HISS": -1.37, "HSE06, relaxed": -1.12}}, "correlation_energy_U_there,_the_second_electron's_level_less_the_first's_eV": {"r²SCAN": -1.44, "HSE06": -1.55, "DD-PBE0": -1.56, "HISS": -1.57, "HSE06, relaxed": -1.53}, "notes": ["At charge +1, the program warns of unconfirmed_state in r²SCAN, HSE06, DD-PBE0, HISS and relaxed HSE06.", "In r²SCAN, the other charge is the stable one after that hop."], "note_on_the_runs": "A run of rough relaxations has up to four, with the time of all and the steps of the longest.", "run_times": ["rough r²SCAN relaxations of a search, in our DFT code, 33 runs (154 to 155 atoms): 62 to 2,045 s each on 4 vCPUs (AMD EPYC, Intel Xeon).", "relaxations with a learned potential, and not DFT, 2 runs (154 atoms): 6 s each on one shared H100.", "r²SCAN relaxation and single point, in our DFT code, 5 runs (154 to 155 atoms): 196 to 801 s each on 8 vCPUs (AMD EPYC, Intel Xeon).", "single points in HSE06, DD-PBE0, HISS, with the search for lower states, in our DFT code, 5 runs (154 to 155 atoms): 36 to 146 s each on one H100.", "HSE06 relaxation and single point, in our DFT code, 5 runs (154 to 155 atoms): 22 to 63 s each on one H100.", "the molecule O₂ in each method, in our DFT code (2 atoms): 215 s on 8 vCPUs (AMD EPYC).", "r²SCAN force constants by finite differences, in our DFT code (155 atoms): 352 s on 8 vCPUs (Intel Xeon).", "single points in r²SCAN, HSE06, DD-PBE0, HISS, with the search for lower states, in our DFT code (155 atoms): 123 s on one H100.", "single points in HSE06, with the search for lower states, in our DFT code (155 atoms): 35 s on one H100."]}